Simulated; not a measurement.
{"formula": "BaMn2P2", "space_group": "I4/mmm", "property": "the elastic constants, and the bulk, shear and Young's moduli", "method": {"name": "small strains, starting from the crystal as relaxed in LDA", "program": "our DFT code", "run_in": "LDA", "as_run": ["Our DFT code strained the relaxed crystal, in LDA."], "in_general": "The cell is strained slightly along each independent direction, its atoms are relaxed, and the elastic constants are read from the stresses, in the ground state's own method and magnetic order. The moduli are Hill's means for a dense polycrystal at 0 K. They say how a perfect crystal gives at first, and nothing of when it yields or breaks. Our DFT code, VASP or ABINIT gives the forces and stresses, and our own scripts fit the constants to them. Outside our DFT code they also relax the atoms, and they correct VASP's stress for its cutoff."}, "notes": ["Our DFT code strained the relaxed crystal, in LDA."], "structure": {"cell": {"a": 3.737, "c": 12.357}, "sites": [["Ba", "2a", 0, 0, 0], ["Mn", "4d", 0, 0.5, 0.25], ["P", "4e", 0, 0, 0.3461]], "relaxed_in": "LDA", "starting_structure": "a measured one from the Crystallography Open Database"}, "values": {"bulk_modulus_in_GPa": 100, "shear_modulus_in_GPa": 50, "Young's_modulus_in_GPa": 128}, "notes_on_the_results": {"notes": ["Elastic constants in GPa (atoms relaxed under strains of about 2%, x along a and y in the plane of a and b): C₁₁ = 163, C₁₂ = 70.7, C₁₃ = 80.7, C₃₃ = 117, C₄₄ = 60.7, C₆₆ = 78.3.", "A polycrystal, by Hill's mean: bulk modulus 99.9 GPa, shear modulus 49.9 GPa, Young's modulus 128 GPa, Poisson's ratio 0.29."]}, "run_times": {"this_calculation": ["Our DFT code, LDA relaxation in a fixed cell for the elastic constants, 5 runs (5 atoms, 18×18×18 k-mesh, spin-polarised): from 32 s (3 steps) to 2.5 min (5 steps) on 16 vCPUs (AMD EPYC), summing to 6.6 min."]}}